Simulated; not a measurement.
{"material": "amorphous Ta₅₈Si₁₉Ti₁₆Hf₇ oxide", "nominal_atomic_percent": {"Hf": 2.13, "O": 69.6, "Si": 5.78, "Ta": 17.63, "Ti": 4.86}, "how_its_cells_were_made": "The learned potential PET-MAD-S 1.6 cooled 6 melts of about 102 atoms (starting temperature 3900 to 4500 K) at 86 to 99 K/ps, with its pressure corrected to DFT's, to 45% of their starting temperature, and then to 300 K in a few ps. VASP, in r²SCAN+rVV10 without spin, then relaxed each glass's atoms and volume at 0 K. Springs kept the hot anions from pairing. So fast a quench leaves more disorder than a real glass has, and the composition may really crystallise or unmix.", "cell": "Number 5 of 6. One cell's values scatter about the glass's.", "atoms_in_the_cell": {"Hf": 3, "O": 71, "Si": 5, "Ta": 18, "Ti": 5}, "structure": {"method": "A learned potential's quench, last relaxed in r²SCAN+rVV10 by our DFT code.", "cubic_cell_side_angstrom": 11.095, "positions_angstrom": {"Hf": [[1.16, 5.49, 4.68], [7.42, 10.9, 0.73], [11.02, 7.75, 7.09]], "O": [[7.17, 7.65, 8.58], [9.98, 3.2, 8.12], [4.99, 1.66, 4.6], [8.64, 0.09, 9.88], [4.26, 3.15, 10.72], [10.08, 8.83, 8.88], [5.4, 5.2, 9.36], [2.52, 8.6, 4.37], [7.92, 10.19, 7.52], [6.41, 9.37, 1.74], [1.61, 6.45, 2.89], [2.59, 1.06, 0.24], [2.11, 0.76, 4.37], [2.87, 5.33, 10.12], [10.85, 7.01, 5.05], [9.83, 3.61, 1.39], [9.98, 2.36, 4.29], [0.33, 9.7, 6.46], [8.6, 5.63, 10.64], [1.57, 3.47, 3.61], [4.84, 5.32, 0.84], [8.8, 10.22, 2.32], [3.12, 2.88, 5.86], [0.12, 4.57, 10.03], [1.86, 4.45, 7.57], [1.53, 10.03, 9.36], [4.5, 8.65, 7.91], [10.57, 5.05, 3.47], [8.35, 5.77, 2.35], [8.35, 3.08, 6.13], [5.55, 10.08, 4.29], [4.19, 9.67, 0.23], [7.15, 3.61, 1.17], [6.09, 4.5, 6.1], [7.98, 5.02, 7.86], [4.83, 7.61, 5.03], [4.41, 6.35, 7.08], [11.04, 4.37, 5.85], [9.73, 0.8, 7.25], [2.55, 2.19, 8.45], [10.92, 10.03, 0.53], [1.29, 7.44, 8.95], [5.82, 5.39, 3.52], [7.87, 8.01, 3.96], [3.93, 0.09, 9.06], [5.8, 1.01, 0.38], [2.82, 9.99, 6.31], [0.25, 1.23, 9.69], [8.31, 5.6, 5.26], [6.75, 0.53, 2.76], [8.44, 8.8, 11.09], [4.05, 0.56, 2.6], [10.57, 7.19, 10.95], [9.94, 7.67, 2.37], [8.63, 1.37, 1.06], [8.75, 2.99, 10.15], [3.23, 5.21, 4.78], [0.14, 1.35, 2.16], [6.79, 6.99, 0.95], [4.1, 7.73, 2.22], [4.88, 7.67, 10.15], [1.81, 8.21, 0.58], [10.52, 5.99, 8.07], [0.8, 2.01, 6.59], [1.89, 7.15, 6.42], [1.17, 9.72, 2.8], [3.93, 3.02, 2.39], [9.25, 8.4, 6.35], [10.64, 10.6, 4.37], [8.13, 10.64, 4.89], [6.48, 9.94, 9.98]], "Si": [[4.35, 4.75, 10.5], [8.55, 2.91, 0.71], [7.69, 4.51, 6.32], [5.38, 0.43, 3.58], [2.06, 2.87, 7.08]], "Ta": [[9.23, 6.65, 3.94], [4.91, 5.72, 5.23], [10.86, 3.17, 2.94], [3.24, 2.24, 4.06], [8.14, 9.22, 9.06], [10.62, 10.71, 2.3], [2.21, 0.69, 9.55], [9.37, 4.8, 9.13], [8.94, 7.16, 0.81], [9.38, 10.26, 6.15], [2.28, 8.05, 2.42], [0.51, 8.73, 10.38], [1.47, 10.17, 4.89], [4.22, 1.76, 0.94], [9.67, 1.46, 9.05], [3.5, 8.19, 6.29], [1.34, 5.51, 9.04], [6.49, 5.29, 1.8]], "Ti": [[5.48, 6.87, 8.61], [7.24, 9.7, 3.57], [5.22, 8.27, 0.91], [10.23, 2.84, 6.16], [4.72, 9.64, 9.58]]}}, "density": {"method": "The volume that VASP's r²SCAN+rVV10 gave after the learned potential's quench.", "known_error": "It was 4% from the measured density (root mean square) in 45 oxide glasses and dense films.", "g_per_cm3": 6.45}, "thermal_conductivity": {"method": "Calculated by the harmonic theory of Allen and Feldman, in r²SCAN+rVV10 without spin, by our plane-wave PAW DFT code. That relaxed the cell's atoms again at its volume, to 0.003 eV/Å, and found its force constants by perturbation theory, at 500 eV and Γ. They were interpolated to 4×4×4 wavevectors, with the long-ranged forces of the Born charges. A mode's diffusivity sums its couplings to the others by the heat flux, and we gave that sum's delta function a Gaussian's standard deviation of 1.2 meV, which is four spacings of the lower half of the modes. The modes have Bose–Einstein statistics, and the structure is frozen at every temperature. Anharmonicity, the long free paths of sound waves, any electrons' heat and a film's interfaces are left out.", "known_error": "It usually reads low, and it failed its check on films. For about 55 bulk oxide glasses at room temperature, it gave a median 0.8 of the measured value, and 0.65 to 1.1 for eight in ten. About a quarter of those were measured as diffusivities, which we multiplied by our own heat capacities. For 19 oxide and nitride films the median was 0.8 too, but that range was 0.5 to 1.6, and it predicted the changes between one laboratory's films no better than assuming none. In–Zn and In–Ga–Zn oxides read 0.45 to 0.75, and no oxide of Hf or Zr could be checked. Other temperatures are nearly unchecked, and the cold values can be much lower still, as Si₃N₄'s was at 100 K.", "at_300_k_w_per_m_k": 0.668, "along_x_y_and_z_at_300_k_w_per_m_k": [0.673, 0.62, 0.712], "by_temperature_w_per_m_k": {"100 K": 0.332, "150 K": 0.452, "200 K": 0.544, "250 K": 0.614, "300 K": 0.668, "400 K": 0.742, "500 K": 0.787, "600 K": 0.815}}, "dielectric_response": {"method": "Perturbation theory in r²SCAN+rVV10 by our DFT code, on a shifted 2×2×2 mesh, with the ions' part from the harmonic modes at Γ. One soft mode can dominate that part in a cell.", "known_error": "These weren't themselves checked against measurements. In 356 oxide cells both constants were a median 2% above those of a method in VASP, whose static constant erred by about 25% against measured oxides. That one was 1.6 to 1.8 times too high for five of nine films with much La or Zr, and only 0.4 to 0.6 of the four highest measured constants, those of Nb₂O₅, SrTa₂O₆, LaLuO₃ and a bismuth borate.", "electronic_dielectric_constant": 4.03, "static_dielectric_constant": 15.5, "mean_born_charges_e": {"Hf": 5.35, "O": -2.34, "Si": 3.96, "Ta": 5.89, "Ti": 4.83}}, "run_times": ["r²SCAN+rVV10 relaxation, perturbation theory with a field and Allen–Feldman sums in our DFT code (102 atoms): 590 s on 16 vCPUs (AMD EPYC)."]}